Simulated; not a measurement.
{"formula": "PbPuO4", "space_group": "Pbcm", "property": "relaxed structure and formation energy", "method": {"name": "r²SCAN", "program": "dft", "known_error": "On compounds of Pa to Cm in our tests, with or without rVV10, it missed over 50 measured formation enthalpies by 0.07 to 0.08 eV per atom and 147 volumes by 2.2% on average."}, "notes": ["A learned potential took the relaxation's first steps, and DFT finished it. No distortion of lower symmetry was looked for, except any that an order of spins or orbitals brings, so the crystal may be unstable against one.", "The values with spin–orbit coupling rest on a further run, with no atom moved and the spins started along c. All the others leave it out. With Pa to Cm we haven't tested the coupling's effect on the formation energy against measurement, and it can differ much between functionals and between programs.", "The hull is built from a list of measured and predicted phases of these elements, in the same method. Most of those were relaxed by a learned potential and then loosely by DFT, which in a few left the potential's cell as it was.", "In our tests the cohesive energies of Th to Cm missed by up to 1 eV per atom.", "Without spin–orbit coupling, which lowers free atoms of Tl, Pb, Bi and Po, the cohesive energy is too high.", "The density takes Pu's mass number as 244.", "A label such as O1 counts that element's sites, in the structure's order.", "The formation energy is relative to fcc Pb, distorted δ-Pu (not its usual form, antiferromagnetic in r²SCAN, unlike the real metal) and O₂ molecules.", "Our list of phases has no other structure of this formula, so none was compared.", "A partly filled 5f shell has several states in r²SCAN, and a calculation can end in one that is up to 0.1 eV per atom above the lowest, with another gap and another ranking of the magnetic orders.", "The moments on plutonium are the spins alone, without the orbital moment, which opposes the spin and is usually as large or larger. The real moments on plutonium, and their order, may be quite different, or they may vanish.", "Plutonium has no stable isotope, so this crystal is radioactive.", "Its two gaps alone don't show whether spin–orbit coupling has inverted the bands.", "With spin–orbit coupling a gap in r²SCAN is usually too narrow, unless the bands are inverted, so it needn't be nearer the real one than the gap without.", "r²SCAN can choose the wrong magnetic order, or give one to a crystal that really has none."], "caution": "Some of these results are doubtful; see the notes after them.", "structure": {"cell": {"a": 5.419, "b": 7.988, "c": 8.229}, "sites": [["Pb", "4d", 0.4827, 0.2019, 0.25], ["Pu", "4a", 0, 0, 0], ["O", "4c", 0.1707, 0.25, 0], ["O", "4d", 0.137, 0.5357, 0.25], ["O", "8e", 0.2939, 0.5837, 0.58]], "relaxed_in": "r²SCAN", "before_relaxation": {"source": "a guess, made by putting other elements into another crystal's structure, and relaxing or resizing it with learned potentials", "space_group": "Pbcm", "cell": {"a": 5.529, "b": 7.929, "c": 8.136}, "sites": [["Pb", "4d", 0.4898, 0.1974, 0.25], ["Pu", "4a", 0, 0, 0], ["O", "4c", 0.1606, 0.25, 0], ["O", "4d", 0.135, 0.5379, 0.25], ["O", "8e", 0.2957, 0.582, 0.5767]]}}, "values": {"formation_energy_eV_per_atom": -2.253, "energy_above_hull_meV_per_atom": 20, "cohesive_energy_eV_per_atom": 5.16, "band_gap_eV": 0.83, "gap_is_direct": true, "least_direct_gap_eV": 0.83, "density_g_per_cm3": 9.61, "volume_Å3_per_atom": 14.84, "magnetic_order": "ferromagnetic", "kind_of_order_is_decided_in_this_method": false, "net_moment_μB_per_formula_unit": 2.0, "formation_energy_with_spin_orbit_eV_per_atom": -2.267, "band_gap_with_spin_orbit_eV": 0.58, "dimensions_of_bonding": 3, "is_polar": false, "nearest_neighbours_Å": {"Pu–O": 1.85, "Pb–O": 2.45}, "neighbours": {"Pb": "7 O at 2.45 to 2.87 Å [2 more O at 3.12 Å]", "Pu": "6 O (2 at 1.85, 2 at 2.20 and 2 at 2.21 Å, the nearest two 180° apart) [PuO₆ octahedron, uneven bonds]", "O1": "2 Pu at 2.20 Å (130° apart) and 2 Pb at 2.69 Å", "O2": "2 Pu at 2.21 Å (138° apart) and 1 Pb at 2.45 Å", "O3": "1 Pu at 1.85 Å and 2 Pb at 2.52 and 2.87 Å"}, "shortest_distances_of_other_pairs_Å": {"Pb–Pu": 3.7, "Pu–Pu": 3.99, "Pb–Pb": 4.0}, "lowest_mixture_of_other_formulas": [{"formula": "PbO2", "space_group": "P4_2/mnm", "share_of_atoms": 0.5, "formation_energy_eV_per_atom": -0.964, "structure_is_from": "the Materials Project"}, {"formula": "PuO2", "space_group": "Fm-3m", "share_of_atoms": 0.5, "formation_energy_eV_per_atom": -3.581, "structure_is_from": "the Materials Project"}], "energy_above_that_mixture_meV_per_atom": 20}, "notes_on_the_results": {"notes": ["Through its 7 O, Pb shares edges with 2 Pb and 2 Pu, and corners with 2 Pb and 6 Pu. Through its 6 O, Pu shares edges with 2 Pb, and corners with 6 Pb and 4 Pu (Pu–O–Pu 130 to 138°).", "The relaxed crystal is itself among the listed phases, one built by analogy with a form of PbUO₄.", "The magnetic order is undecided, since the lowest states are too close to rank with confidence.", "The band gap is direct, at the zone-boundary point k = (0.5, 0, 0). Both edges of the gap belong to the majority spin. r²SCAN puts the filled 5f levels of plutonium too high and the empty ones too low, so the real gap may be much wider than r²SCAN's, as it was by 1.5 to 2 eV in our tests of three dioxides. Here k is in the reciprocal axes of the conventional cell."]}, "run_times": {"relaxation_and_ground_state": ["The learned potential PET-OMat, first guess at the structure, which DFT may not use (24 atoms): 10 s on 4 vCPUs (AMD EPYC).", "r²SCAN single point, 5 runs (24 atoms): from 59 s (54 k-points, light settings) to 2.8 min (24 k-points, spin-polarised) on 4 vCPUs (Intel Xeon), summing to 9.8 min.", "r²SCAN single point, 40 runs (spin-polarised): from 29 s (24 atoms, 54 k-points, light settings) to 6.9 min (48 atoms, 24 k-points, light settings) on 16 vCPUs (Intel Xeon), summing to 90 min.", "r²SCAN relaxation (24 atoms, 54 k-points, spin-polarised, 11 steps): 4.7 min on 16 vCPUs (Intel Xeon).", "r²SCAN single point with band energies, 3 runs (24 atoms, spin-polarised): from 59 s (54 k-points, bands at 13 k-points) to 2.8 min (128 k-points, bands at 87 k-points) on 16 vCPUs (Intel Xeon), summing to 5.1 min.", "r²SCAN+SOC single point with band energies, 2 runs (24 atoms, 54 k-points): 13 min (bands at 13 k-points) and 33 min (with a search for the band edges over many further k-points) on 16 vCPUs (Intel Xeon).", "Together these used 39 vCPU-hours."]}}